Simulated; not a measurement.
{"formula": "Rb2AgBi", "space_group": "Cmcm", "property": "relaxed structure and formation energy", "method": {"name": "r²SCAN+rVV10", "program": "our DFT code"}, "notes": ["A learned potential took the relaxation's first steps, and DFT finished it. No distortion of lower symmetry was looked for, except any that an order of spins or orbitals brings, so the crystal may be unstable against one.", "The values with spin–orbit coupling rest on a further run, with no atom moved. All the others leave it out. In our tests on six compounds, our DFT code and VASP differed by 0.01 eV per atom on average in the coupling's effect on the formation energy.", "The hull is built from a list of measured and predicted phases of these elements, in the same method. Most of those were relaxed by a learned potential and then loosely by DFT, which in a few left the potential's cell as it was.", "In our tests the cohesive energies of 22 transition metals missed by 0.4 eV per atom on average, and a compound carries its elements' errors in proportion.", "Without spin–orbit coupling, which lowers free atoms of Tl, Pb, Bi and Po, the cohesive energy is too high.", "The formation energy is relative to bcc Rb, fcc Ag and rhombohedral Bi.", "Our list of phases has no other structure of this formula, so none was compared.", "The gap in r²SCAN+rVV10 is typically 20 to 30% too narrow, by our tests.", "With spin–orbit coupling a gap in r²SCAN+rVV10 is usually too narrow, so it needn't be nearer the real one than the gap without."], "values": {"formation_energy_eV_per_atom": -0.387, "energy_above_hull_meV_per_atom": 0, "cohesive_energy_eV_per_atom": 2.23, "band_gap_eV": 1.14, "gap_is_direct": false, "least_direct_gap_eV": 1.2, "density_g_per_cm3": 5.27, "volume_Å3_per_atom": 38.44, "magnetic_order": "none", "formation_energy_with_spin_orbit_eV_per_atom": -0.376, "band_gap_with_spin_orbit_eV": 0.89, "least_direct_gap_with_spin_orbit_eV": 1.12, "dimensions_of_bonding": 3, "is_polar": false, "nearest_neighbours_Å": {"Ag–Bi": 2.77, "Rb–Bi": 3.75}, "neighbours": {"Rb": "4 Bi (1 at 3.75, 1 at 3.82 and 2 at 3.85 Å), 7 Rb at 3.77 to 4.59 Å and 4 Ag (2 at 3.85 and 2 at 4.20 Å)", "Ag": "2 Bi at 2.77 Å (180° apart), 2 Ag at 3.28 Å and 8 Rb (4 at 3.85 and 4 at 4.20 Å)", "Bi": "2 Ag at 2.77 Å (73° apart) and 8 Rb (2 at 3.75, 2 at 3.82 and 4 at 3.85 Å)"}, "lowest_mixture_of_other_formulas": [{"formula": "Rb5AgBi2", "space_group": "R-3m", "share_of_atoms": 0.667, "formation_energy_eV_per_atom": -0.44, "structure_is_from": "Alexandria"}, {"formula": "RbBi", "space_group": "P2_1/c", "share_of_atoms": 0.167, "formation_energy_eV_per_atom": -0.483, "structure_is_from": "the Materials Project"}, {"formula": "Ag", "share_of_atoms": 0.167}], "energy_above_that_mixture_meV_per_atom": -13}, "structure": {"cell": {"a": 11.047, "b": 8.486, "c": 6.56}, "sites": [["Rb", "8g", 0.1706, 0.3453, 0.25], ["Ag", "4a", 0, 0, 0], ["Bi", "4c", 0, 0.7367, 0.25]], "relaxed_in": "r²SCAN+rVV10", "before_relaxation": {"source": "a calculated one, made by putting other elements into a structure from the Materials Project or the Crystallography Open Database and relaxing it with the learned potential PET-OMat", "space_group": "Cmcm", "cell": {"a": 11.397, "b": 8.562, "c": 6.837}, "sites": [["Rb", "8g", 0.1712, 0.3422, 0.25], ["Ag", "4a", 0, 0, 0], ["Bi", "4c", 0, 0.7385, 0.25]]}}, "notes_on_the_results": {"notes": ["The relaxed crystal is itself among the listed phases, one built by analogy with a form of K₂AgBi.", "No moments survive from a start with parallel spins.", "The band gap is indirect, from a point near k = (0.33, 0, 0.27) to Γ. The least direct gap lies at Γ. Here k is in the reciprocal axes of the conventional cell."], "on_the_method": {"known_error": "On compounds with a large volume per atom in our tests, it missed measured formation enthalpies by 0.06 eV per atom and volumes by 1.7% on average. Its competing phases and elements may have used any of our builds. Put on one zero, their energies agreed within 0.13 meV per atom in nine of ten, but about one magnetic run in fifty ended in another state."}}, "run_times": {"relaxation_and_ground_state": ["Our DFT code, r²SCAN+rVV10 single point, 2 runs (8 atoms): 13 s (3×3×3 k-mesh) and 17 s (36 k-points, spin-polarised) on 4 vCPUs (Intel Xeon).", "Our DFT code, r²SCAN+rVV10 relaxation, 2 runs (8 atoms): 16 s (36 k-points, 6 steps) and 16 s (144 k-points, 4 steps) on 4 vCPUs.", "Our DFT code, r²SCAN+rVV10 single point with band energies, 3 runs (8 atoms, 36 k-points): from 11 s (bands at 18 k-points) to 20 s (bands at 55 k-points) on 4 vCPUs (Intel Xeon), summing to 42 s.", "Our DFT code, r²SCAN+rVV10+SOC single point with band energies, 2 runs (8 atoms, 3×3×3 k-mesh): 14 s (bands at 11 k-points) and 29 s (with a search for the band edges over many further k-points) on 4 vCPUs.", "Together these used 9.8 vCPU-minutes."]}}